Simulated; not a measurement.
{"formula": "AgMnO3", "space_group": "Im-3", "property": "plasma frequency and Fermi velocity", "method": {"name": "r²SCAN+U (U = 1.7 eV on Mn)", "program": "The DFT code and BoltzTraP2 26.3.1", "known_error": "In our tests on 28 metals, its plasma frequencies missed the measured ones by 13% in the median and were mostly too high, most of all in the magnets Fe and FeSn, at 1.7 and 2.6 times the measured."}, "notes": ["BoltzTraP2 interpolated the bands from 148 irreducible k-points. The sums over the Fermi surface are at 300 K, without spin–orbit coupling. The plasma frequency is Drude's, unscreened. All electrons are taken to have one mean free path λ, which isn't calculated. Correlations that make electrons heavier are left out.", "These figures depend on the U, and this method can leave a real Mott insulator metallic.", "These are the figures of the magnetic order that is given, and can change much with that order.", "The remaining notes are on the crystal's structure and ground state.", "r²SCAN+U can choose the wrong magnetic order, or give one to a crystal that really has none."], "caution": "The crystal's structure or ground state is in some doubt; see the notes after the results.", "values": {"plasma_frequency_eV": 2.79, "rms_fermi_velocity_1e5_m_per_s": 4.1, "resistivity_times_mean_free_path_1e-16_ohm_m2": 26.9, "spin_polarisation_of_current_percent": 100}, "structure": {"cell": {"a": 7.454}, "sites": [["Ag", "2a", 0, 0, 0], ["Ag", "6b", 0, 0.5, 0.5], ["Mn", "8c", 0.25, 0.25, 0.25], ["O", "24g", 0, 0.1867, 0.3031]], "relaxed_in": "r²SCAN+U (U = 1.7 eV on Mn)", "starting_structure": "a calculated one from the Open Quantum Materials Database"}, "ground_state": {"method": "r²SCAN+U", "program": "dft", "energy_above_hull_meV_per_atom": 66, "magnetic_order": "ferromagnetic"}, "notes_on_the_results": {"notes": ["The mean plasma frequency is 2.79 eV for the majority spin and 0.02 eV for the minority spin, which add in squares. In these sums the two spins have 0.18 and 0.00 states per eV and atom. With one relaxation time, the current's spin polarisation is 100%, in favour of the majority spin.", "The remaining notes are on the crystal's structure and ground state.", "Another structure of this formula, one from the Materials Project in space group R-3, lies 9 meV per atom below the crystal.", "The crystal comes out as a metal with its U, which suits insulators: a U favours moments, and an order of charges or orbitals that would open a gap can be missed."]}, "run_times": {"this_property": ["r²SCAN+U single point with band energies, 5 runs (20 atoms, 8×8×8 k-mesh, spin-polarised): from 15 s (bands at 24 k-points) to 62 s (bands at 320 k-points) on 16 vCPUs (AMD EPYC), summing to 3.0 min.", "BoltzTraP2, band interpolation and Boltzmann transport, 3 runs (20 atoms): from 5 s (12 bands, 24 irreducible k-points) to 6 s (13 bands, 61 irreducible k-points) on 4 vCPUs (AMD EPYC), summing to 16 s.", "Together these used 49 vCPU-minutes."]}}